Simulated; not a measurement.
{"formula": "FeIr", "space_group": "C2/m", "property": "plasma frequency and Fermi velocity", "method": {"name": "r²SCAN", "program": "The DFT code and BoltzTraP2 26.3.1", "known_error": "In our tests on 28 metals, its plasma frequencies missed the measured ones by 13% in the median and were mostly too high, most of all in the magnets Fe and FeSn, at 1.7 and 2.6 times the measured."}, "notes": ["BoltzTraP2 interpolated the bands from 551 irreducible k-points. The sums over the Fermi surface are at 300 K, without spin–orbit coupling. The plasma frequency is Drude's, unscreened. All electrons are taken to have one mean free path λ, which isn't calculated. Correlations that make electrons heavier are left out.", "These are the figures of the magnetic order that is given, and can change much with that order.", "The remaining notes are on the crystal's structure and ground state.", "r²SCAN puts the magnetic metals Cr, Fe and Co too low in energy beside many of their compounds, so one that has been made can seem unstable, most of all where that element is among its competing phases.", "r²SCAN can give a metal moments that are too large, or that the real one lacks, and can choose the wrong order."], "values": {"plasma_frequency_eV": 3.69, "rms_fermi_velocity_1e5_m_per_s": 3.02, "resistivity_times_mean_free_path_1e-16_ohm_m2": 11.8, "lowest_plasma_frequency_eV": 2.38, "highest_plasma_frequency_eV": 5.21, "resistivity_times_mean_free_path_along_best_axis_1e-16_ohm_m2": 6.07, "resistivity_times_mean_free_path_along_worst_axis_1e-16_ohm_m2": 26.2}, "structure": {"cell": {"a": 9.981, "b": 2.718, "c": 4.493, "beta": 119.12}, "sites": [["Fe", "4i", 0.121, 0, 0.4504], ["Ir", "4i", 0.3729, 0, 0.0384]], "relaxed_in": "r²SCAN", "starting_structure": "a calculated one from the Alexandria database"}, "ground_state": {"method": "r²SCAN", "program": "dft", "energy_above_hull_meV_per_atom": 79, "magnetic_order": "antiferromagnetic"}, "notes_on_the_results": {"notes": ["The plasma frequency is 5.21 eV along b, 2.83 at 18° from the normal to the bc plane and 2.38 at 18° from c, with a root mean square of 3.69. On their own k-mesh, these sums have 0.76 states per eV and atom at the Fermi level.", "The resistivity times λ is 6.07 × 10⁻¹⁶ Ω m² along b, 19.3 at 7° from the normal to the bc plane and 26.2 at 7° from c, with a harmonic mean of 11.8.", "The remaining notes are on the crystal's structure and ground state.", "The crystal lies 79 meV per atom above another structure of this formula, one built by analogy with a form of FeRh, in space group Pm-3m."]}, "run_times": {"this_property": ["r²SCAN single point with band energies, 3 runs (8 atoms, 800 k-points, spin-polarised): from 18 s (bands at 198 k-points) to 27 s (bands at 320 k-points) on 16 vCPUs (AMD EPYC), summing to 67 s.", "BoltzTraP2, band interpolation and Boltzmann transport, 2 runs (8 atoms, 16 bands): 6 s (198 irreducible k-points) and 7 s (551 irreducible k-points) on 4 vCPUs (AMD EPYC).", "Together these used 19 vCPU-minutes."]}}